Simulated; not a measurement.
{"formula": "K3TeCl", "space_group": "P2_1/m", "property": "relaxed structure and formation energy", "method": {"name": "r²SCAN+rVV10", "program": "dft", "known_error": "On compounds with a large volume per atom in our tests, it missed measured formation enthalpies by 0.06 eV per atom and volumes by 1.7% on average. Its competing phases and elements may have used any of our builds. Put on one zero, their energies agreed within 0.13 meV per atom in nine of ten, but about one magnetic run in fifty ended in another state."}, "notes": ["A learned potential took the relaxation's first steps, and DFT finished it. No distortion of lower symmetry was looked for, except any that an order of spins or orbitals brings, so the crystal may be unstable against one.", "The values with spin–orbit coupling rest on a further run, with no atom moved. All the others leave it out.", "The hull is built from a list of measured and predicted phases of these elements, in the same method. Most of those were relaxed by a learned potential and then loosely by DFT, which in a few left the potential's cell as it was.", "A label such as K1 counts that element's sites, in the structure's order.", "The formation energy is relative to bcc K, trigonal Te and Cl₂ molecules.", "Our list of phases has no other structure of this formula, so none was compared.", "The gap in r²SCAN+rVV10 is typically 20 to 30% too narrow, by our tests."], "values": {"formation_energy_eV_per_atom": -1.583, "energy_above_hull_meV_per_atom": 56, "cohesive_energy_eV_per_atom": 2.9, "band_gap_eV": 1.83, "gap_is_direct": true, "least_direct_gap_eV": 1.83, "density_g_per_cm3": 2.4, "volume_Å3_per_atom": 38.87, "magnetic_order": "none", "formation_energy_with_spin_orbit_eV_per_atom": -1.579, "band_gap_with_spin_orbit_eV": 1.77, "least_direct_gap_with_spin_orbit_eV": 1.77, "dimensions_of_bonding": 3, "is_polar": false, "nearest_neighbours_Å": {"K–Cl": 3.04, "K–Te": 3.4}, "neighbours": {"K1": "3 Cl (1 at 3.08 and 2 at 3.21 Å) and 2 Te at 3.52 Å [KCl₃Te₂ square pyramid]", "K2": "1 Cl at 3.04 Å and 3 Te (2 at 3.40 and 1 at 3.56 Å) [KClTe₃, with angles of 85, 90, 110 and 130°]", "K3": "2 Cl at 3.26 Å and 3 Te at 3.54 Å [KCl₂Te₃ square pyramid]", "Te": "8 K at 3.40 to 3.56 Å", "Cl": "6 K at 3.04 to 3.26 Å"}, "lowest_mixture_of_other_formulas": [{"formula": "K2Te", "space_group": "Fm-3m", "share_of_atoms": 0.6, "formation_energy_eV_per_atom": -1.205, "structure_is_from": "the Materials Project"}, {"formula": "KCl", "space_group": "Fm-3m", "share_of_atoms": 0.4, "formation_energy_eV_per_atom": -2.288, "structure_is_from": "the Materials Project"}], "energy_above_that_mixture_meV_per_atom": 56}, "structure": {"cell": {"a": 8.885, "b": 4.814, "c": 9.162, "beta": 97.31}, "sites": [["K", "2e", 0.0945, 0.25, 0.3187], ["K", "2e", 0.3187, 0.25, 0.9633], ["K", "2e", 0.6215, 0.25, 0.384], ["Te", "2e", 0.6433, 0.25, 0.7724], ["Cl", "2e", 0.1398, 0.25, 0.6575]], "relaxed_in": "r²SCAN+rVV10", "before_relaxation": {"source": "a calculated one from the Alexandria database", "space_group": "P2_1/m", "cell": {"a": 9.17, "b": 4.861, "c": 9.295, "beta": 96.01}, "sites": [["K", "2e", 0.1018, 0.25, 0.3266], ["K", "2e", 0.3216, 0.25, 0.9677], ["K", "2e", 0.6181, 0.25, 0.3813], ["Te", "2e", 0.6392, 0.25, 0.7684], ["Cl", "2e", 0.1396, 0.25, 0.6667]]}}, "notes_on_the_results": {"notes": ["No moments survive from a start with parallel spins.", "The band gap is direct, at Γ."]}, "run_times": {"relaxation_and_ground_state": ["The learned potential PET-MAD, first guess at the structure, which DFT may not use (10 atoms): 11 s on 4 vCPUs (Intel Xeon).", "r²SCAN+rVV10 single point, 2 runs (10 atoms): 8 s (18 k-points) and 10 s (24 k-points, spin-polarised) on 4 vCPUs.", "r²SCAN+rVV10 relaxation, 2 runs (10 atoms): 13 s (100 k-points, 2 steps) and 47 s (24 k-points, 7 steps) on 4 vCPUs.", "r²SCAN+rVV10 single point with band energies (10 atoms, 24 k-points, bands at 70 k-points): 13 s on 16 vCPUs (Intel Xeon).", "r²SCAN+rVV10 single point with band energies (10 atoms, 24 k-points, bands at 10 k-points): 9 s on 4 vCPUs (AMD EPYC).", "r²SCAN+rVV10+SOC single point with band energies (10 atoms, 18 k-points, bands at 13 k-points): 22 s on 4 vCPUs (Intel Xeon Platinum 8488C).", "Together these used 11 vCPU-minutes."]}}